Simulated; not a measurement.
{"formula": "RbWBr6", "space_group": "C2/c", "property": "band gap", "method": {"name": "HSE06, without phonons or spin–orbit coupling", "program": "dft", "known_error": "In our one test on a magnet of a 4d or 5d metal HSE06's gap was about 2 eV wider than the measured one, and in 44 magnetic insulators of 3d metals it missed by 0.7 eV on average."}, "notes": ["The least direct gap is taken within one spin.", "Spin–orbit coupling, which is left out, may change this gap.", "An atomic sphere holds only a third to three quarters of a 4d or 5d ion's spin.", "Coordinates of k are in the reciprocal axes of the conventional cell.", "The remaining notes are on the crystal's structure and ground state.", "The magnetic orders were compared without spin–orbit coupling, which is strong on W, and can change which is lowest.", "r²SCAN+U+rVV10 can choose the wrong magnetic order, or give one to a crystal that really has none."], "caution": "The crystal's structure or ground state is in some doubt; see the notes after the results.", "values": {"band_gap_eV": 0.95, "gap_type": "indirect", "valence_top_at": "zone-boundary point k = (1, 0, 0)", "conduction_bottom_at": "Γ", "least_direct_gap_eV": 1.01, "least_direct_gap_at": "zone-boundary point k = (1, 0, 0)", "band_gap_with_spin_orbit_eV": null, "sizes_of_the_largest_moments_within_atomic_spheres_μB": {"W": 0.68}}, "structure": {"cell": {"a": 12.279, "b": 6.532, "c": 12.557, "beta": 101.43}, "sites": [["Rb", "4e", 0, 0.0852, 0.25], ["W", "4c", 0.25, 0.25, 0], ["Br", "8f", 0.0753, 0.4017, 0.8952], ["Br", "8f", 0.1462, 0.0665, 0.5331], ["Br", "8f", 0.211, 0.4076, 0.1711]], "relaxed_in": "r²SCAN+U+rVV10 (U = 3 eV on W)", "starting_structure": "a guess, made by putting other elements into another crystal's structure, and relaxing or resizing it with learned potentials"}, "ground_state": {"method": "r²SCAN+U+rVV10", "program": "dft", "energy_above_hull_meV_per_atom": 2, "band_gap_eV": 0.88, "band_gap_with_spin_orbit_eV": 0.85, "magnetic_order": "ferromagnetic", "kind_of_order_is_decided_in_this_method": false}, "notes_on_the_results": {"notes": ["Both edges belong to the majority spin.", "HSE06 with spin–orbit coupling isn't set up here for magnets. The change that the coupling makes in r²SCAN+U+rVV10 would leave a gap of 0.93 eV, but what it does to this partly filled shell there needn't hold in HSE06.", "The remaining notes are on the crystal's structure and ground state.", "The magnetic order is undecided, since the lowest states are too close to rank with confidence.", "The gap depends on the order: in r²SCAN+U+rVV10 and on the same k-points, another state, with opposed spins and no net moment, has a gap that is 0.20 eV wider.", "The gap in r²SCAN+U+rVV10 may be too narrow, but a U on Mo or W can also open a gap in a crystal that is really a metal."]}, "run_times": {"this_property": ["HSE06 single point with band energies, 2 runs (16 atoms, 24 k-points, bands at 3 k-points, spin-polarised): 55 to 82 s each on 32 vCPUs (Intel Xeon).", "PBEsol+U single point, 2 runs (16 atoms, 9 k-points, spin-polarised): 12 to 17 s each on 4 vCPUs (Intel Xeon).", "PBEsol+U search for the lowest filling of the orbitals (16 atoms, 9 k-points, spin-polarised, light settings): 3.2 min on 4 vCPUs (Intel Xeon).", "Together these used 88 vCPU-minutes."]}}